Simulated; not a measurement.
{"formula": "Y5Rh2In", "space_group": "I4/mcm", "property": "a calculation that gave no result", "of": {"calculation": "magnetocrystalline anisotropy", "settings": {"functional": "r2SCAN", "self-consistent": false}}, "method": {"name": "magnetocrystalline anisotropy, for the crystal as relaxed in r²SCAN", "program": "dft"}, "caution": "The crystal's structure or ground state is in some doubt; see the notes after the results.", "structure": {"cell": {"a": 7.763, "c": 13.592}, "sites": [["Y", "4c", 0, 0, 0], ["Y", "16l", 0.1592, 0.6592, 0.1349], ["Rh", "8h", 0.3602, 0.8602, 0], ["In", "4a", 0, 0, 0.25]], "relaxed_in": "r²SCAN", "starting_structure": "a calculated one from the Alexandria database"}, "ground_state": {"method": "r²SCAN", "program": "dft", "energy_above_hull_meV_per_atom": 17, "magnetic_order": "ferromagnetic", "kind_of_order_is_decided_in_this_method": false}, "notes_on_the_results": {"notes": ["The anisotropy is not settled, since the spins' response to spin–orbit coupling could not be solved.", "The remaining notes are on the crystal's structure and ground state.", "The magnetic order is undecided, since a rougher run with opposed spins, which are slight within the atomic spheres, ended near or below parallel spins and wasn't followed up. DFT often gives a metal weak moments that the real one lacks, so this one's may not be real."]}, "run_times": {"this_calculation": ["r²SCAN single point with force-theorem magnetic anisotropy, stopped by an error (16 atoms, 5×5×5 k-mesh, spin-polarised): 96 s on 16 vCPUs (Intel Xeon)."]}}